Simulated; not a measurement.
{"step": "cyclo[C(CHCH2)CHCHCHCH]* + O* → cyclo[C(CHCH)CHCHCHCH]* + OH*", "face": "Ru(0001)", "about": "Part of a network of reactions for the thermal atomic layer deposition of Ru on itself. The slab was cut from the crystal at rev-vdW-DF2's lattice (a = 2.711, c = 4.276 Å), and is 6.4 Å thick, with its lowest 50% of atoms held. In rev-vdW-DF2's tests of this slab with Cl, CO and an adatom, a finer k-mesh than the energies' moved an energy of adsorption by up to 0.01 eV (0.5%), a wider cell (where the site was the same) by 0.01 eV (0.6%), and more held layers by 0.07 eV (3.3%), where the percentages are of those energies' mean size.", "method": "Plane-wave PAW DFT in our DFT code. rev-vdW-DF2 made the structures and vibrations, from starts that learned potentials proposed, and r²SCAN+rVV10, optB88-vdW and RPBE are single points on those structures. optB88-vdW is close kin to rev-vdW-DF2, so their agreement shows little, and RPBE has no dispersion, so it binds large fragments too weakly. A star marks what is adsorbed. Each fragment is alone in its cell on a clean face, where a film that grows is crowded and rough. Energies are electronic, with no zero-point energy unless they say so. The slab is Ru64, with its lowest 32 atoms held, in a cell of 1.02 nm² by 22.5 Å, with a dipole correction. Its k-mesh is 2×2 shifted for structures and 3×3 shifted for energies, which are extrapolated from a Gaussian smearing of 0.2 eV. Each energy had a search for lower electronic states. rev-vdW-DF2's also tested for a magnet, and the other methods have spin only where it found one. Wavenumbers are with the slab held still, so by the reduced mass the stretch of a bond to one of its atoms is too low, by up to about half where that atom is much the lighter. Reactants and products are each at their lowest found, and apart, from runs that aren't among those timed here. Atoms count as bonded within 1.22 times the sum of their covalent radii plus 0.1 Å, and hollows of different stacking aren't told apart.", "search": "The learned potential PET-MAD began 18 scans and 40 guesses with the bonds half made, and refined the lowest, which it also tried at 24 other places. Another learned potential climbed from 32 copies of the lowest tops. DFT tried 2 of the lowest paths, and a lower one may exist. Moves between sites and conformers are taken to be faster than the step. One calculator jumped between all these structures, which is the likely cause of any warning on its trajectory's energy.", "known_errors": ["Against 15 barriers of small molecules on Ru, Rh, Ir and NiAl, derived from measurements (three are those of functionals that match molecular beams, one of them RPBE), the mean absolute error was 0.41 eV (46% of the mean size) in rev-vdW-DF2, 0.50 (55%) in r²SCAN+rVV10, 0.35 (39%) in optB88-vdW and 0.16 (18%) in RPBE. On average rev-vdW-DF2 put the 7 from the gas 0.56 eV (77%) too low, the 5 splittings on the surface 0.29 eV (31%) too low and the 3 recombinations 0.28 eV (22%) too high. In rev-vdW-DF2, 29 differences between them of over 0.2 eV (0.87 on average) were 58% off, and 86% had the right sign. So rev-vdW-DF2 missed our pass mark (0.2 eV and 25%, with differences under 50% off and 85% right in sign). RPBE met it. Trends between faces are barely tested. No measured case had a halogen, a precursor or a large ligand, or was on Mo or a silicide.", "A random 162 steps were searched again on PET-MAD alone, about three times as hard and from another seed. In rev-vdW-DF2 its top was over 0.1 eV lower (about 14% of a typical barrier) in 24, and that much higher in 11. Only 10 of the lower ones were converged saddles that lead to the products, and those were at most 0.5 eV lower.", "As a test of the program alone, VASP made r²SCAN+rVV10 single points on the same structures for 1099 steps of smaller fragments without spin. Its barriers differed from our DFT code's by a mean 0.004 eV (0.6% of their mean size), and by at most 0.03."], "outcome": "The top is a saddle that was converged on DFT's forces, with a negative curvature along its mode. DFT relaxations from its two sides gave the structures before and after it. Those could stop at 0.05 eV/Å, so either may be a shelf and no true minimum.", "top_above_the_reactants_eV": {"rev-vdW-DF2": 1.62, "r²SCAN+rVV10": 1.76, "optB88-vdW": 1.67, "RPBE": 1.65, "range": "0.14 eV, 8% of their mean size (0.14 eV without RPBE)"}, "reaction_energy_eV": {"rev-vdW-DF2": 0.55, "r²SCAN+rVV10": 0.58, "optB88-vdW": 0.6, "RPBE": 0.58, "range": "0.05 eV, 9% of their mean size (0.05 eV without RPBE)", "signs": "agree"}, "rates": {"about": "By transition-state theory, at kT/h over the highest in free energy of the top and the two sides, with no tunnelling, diffusion or count of equivalent paths. Where two fragments meet, a constant is per site, and is to be multiplied by both coverages. The adsorbate's atoms vibrate harmonically on a rigid slab, with imaginary modes and those under 50 cm⁻¹ raised to that, which understates the entropy of what is loosely bound.", "°C": [200, 300, 400], "forward": {"rev-vdW-DF2_zero_point_change_to_the_top_eV": -0.15, "rev-vdW-DF2_prefactor_over_the_top_at_300_°C_per_s": "9.0e+12", "log10_rate_constant_per_s": {"rev-vdW-DF2": [-2.8, 0.0, 2.0], "r²SCAN+rVV10": [-4.2, -1.1, 1.0], "optB88-vdW": [-3.3, -0.4, 1.6], "RPBE": [-3.1, -0.2, 1.8], "range": [1.4, 1.1, 1.0], "range_without_RPBE": [1.4, 1.1, 1.0]}}, "backward": {"rev-vdW-DF2_zero_point_change_to_the_top_eV": -0.1, "rev-vdW-DF2_prefactor_over_the_top_at_300_°C_per_s": "4.6e+12", "log10_rate_constant_per_s": {"rev-vdW-DF2": [2.3, 4.1, 5.4], "r²SCAN+rVV10": [1.3, 3.3, 4.7], "optB88-vdW": [2.3, 4.1, 5.4], "RPBE": [2.2, 4.1, 5.4], "range": [1.0, 0.8, 0.7], "range_without_RPBE": [1.0, 0.8, 0.7]}}}, "in_rev-vdW-DF2": {"apart": {"cyclo[C(CHCH2)CHCHCHCH]*": "C to 2 Ru; C to 1 Ru (×5)", "O*": "O to 3 Ru", "cyclo[C(CHCH)CHCHCHCH]*": "C to 3 Ru; C to 1 Ru (×6)", "OH*": "O to 3 Ru"}, "along_the_path": {"before": {"eV_against_the_top_on_the_structures_mesh": -1.47, "parting_C1–H3_Å": 1.1, "forming_H3–O15_Å": 2.69, "bonded": "C to 1 Ru (×7); O to 3 Ru"}, "top": {"eV_against_the_top_on_the_structures_mesh": 0.0, "parting_C1–H3_Å": 1.57, "forming_H3–O15_Å": 1.29, "bonded": "C to 2 Ru; H to 1 Ru; C to 1 Ru (×6); O to 3 Ru"}, "after": {"eV_against_the_top_on_the_structures_mesh": -0.89, "parting_C1–H3_Å": 3.16, "forming_H3–O15_Å": 0.98, "bonded": "C to 3 Ru; C to 1 Ru (×5); O to 3 Ru"}}, "at_the_top": {"bonds_to_the_slab_Å": {"C1–Ru(s)": [2.15, 2.29], "H3–Ru(s)": [1.9], "C4–Ru(s)": [2.19], "C6–Ru(s)": [2.52], "C7–Ru(s)": [2.16], "C9–Ru(s)": [2.27], "C11–Ru(s)": [2.4], "C13–Ru(s)": [2.17], "O15–Ru(s)": [2.1, 2.14, 2.14]}, "own_bonds_Å": {"C1–C4": 1.44, "C4–C6": 1.45, "C6–C7": 1.45, "C7–C9": 1.48, "C9–C11": 1.43, "C6–C13": 1.46, "C11–C13": 1.46}, "bader_charge_e": -1.31, "bader_charges_e": {"C1": -0.39, "C4": -0.1, "C6": -0.07, "C7": -0.14, "C9": -0.12, "C11": -0.11, "C13": -0.13, "O15": -0.94}, "work_function_eV": {"clean": 5.3, "with_it": 4.32}, "d_band_centre_of_the_bonded_atoms_when_clean_eV": -1.46, "largest_move_of_a_slab_atom_Å": 0.1, "wavenumbers_cm-1": "1648i 86 121 175 254 264 276 292 333 359 409 437 463 492 578 601 665 727 738 747 758 781 835 857 877 951 967 1023 1032 1047 1128 1175 1191 1262 1284 1322 1347 1392 1411 2884 3018 3067 3068 3091 3104", "structure_Å": "C1 0.00 0.00 1.80; H2 -0.80 0.59 2.29; H3 1.31 0.86 1.87; C4 0.05 -1.38 2.22; H5 -0.76 -1.75 2.86; C6 1.22 -2.23 2.11; C7 2.60 -1.78 2.10; H8 2.90 -0.84 2.56; C9 3.45 -2.99 2.19; H10 4.45 -2.98 2.62; C11 2.59 -4.13 2.22; H12 2.88 -5.11 2.60; C13 1.20 -3.69 2.16; H14 0.38 -4.24 2.64; O15 2.29 1.58 1.46; Ru(s) -0.45 -1.45 0.09; Ru(s) 0.88 0.84 0.02; Ru(s) 2.33 -1.51 -0.03; Ru(s) 3.65 -3.84 0.09; Ru(s) 0.92 -3.85 0.01; Ru(s) 3.67 0.85 0.04; Ru(s) 2.28 3.22 0.07"}}, "run_times": ["a search for a fragment's poses with the learned potential PET-MAD (78 atoms): 296 s on 16 vCPUs (AMD EPYC).", "a search for a step's saddles with the learned potential PET-MAD (79 atoms): 390 s on 16 vCPUs (AMD EPYC).", "rev-vdW-DF2 search for a saddle and its ends in our DFT code, with the learned potential PET-MAD choosing the steps (79 atoms): 447 s on 16 vCPUs (AMD EPYC).", "rev-vdW-DF2 relaxation of a slab in our DFT code (64 atoms): 29 s on 16 vCPUs (AMD EPYC).", "rev-vdW-DF2 single point on a slab in our DFT code, with a search for lower electronic states, 3 runs (64 to 79 atoms): 16 to 310 s each on 16 vCPUs (AMD EPYC).", "r²SCAN+rVV10 single point on a slab in our DFT code, with a search for lower electronic states, 2 runs (64 to 79 atoms): 128 to 130 s each on 16 vCPUs (AMD EPYC).", "optB88-vdW single point on a slab in our DFT code, with a search for lower electronic states, 2 runs (64 to 79 atoms): 32 to 76 s each on 16 vCPUs (AMD EPYC).", "RPBE single point on a slab in our DFT code, with a search for lower electronic states, 2 runs (64 to 79 atoms): 24 to 50 s each on 16 vCPUs (AMD EPYC).", "searches for saddles and their ends with a learned potential, and not DFT (79 atoms): 18 s on one shared H100.", "rev-vdW-DF2 force constants of an adsorbate by finite differences in our DFT code, 3 runs (79 atoms): 338 to 453 s each on 16 vCPUs (AMD EPYC)."]}